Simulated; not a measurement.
{"formula": "Hf3Zr3ZnBi2", "space_group": "P-62m", "property": "orbital make-up of the electronic states", "method": {"name": "r²SCAN, with Löwdin's projections of the states", "program": "our DFT code", "known_error": "In our tests on 61 crystals, our DFT code and VASP agreed within 0.05 eV on a centre and 1 point on a share nine times in ten, but another choice of orbitals often changes a share by 10 to 60% of itself, and typically moves a centre by 0.1 eV, or by 0.3 for an early metal's d and 0.7 for a metal's p."}, "notes": ["Our DFT code projects the states on free atoms' orbitals, made orthogonal by Löwdin's method, and our own script averages over energy, so counts and shares are approximate.", "A shell's centre is the mean energy of the middle 80% of its filled states, over all its element's atoms, and its marks are the means around their 10% and 90% points. Its count includes its share of the bonds, so a formally empty shell has one too.", "In our tests against measurement (in arXiv:1505.05245 and arXiv:2007.11150), r²SCAN put the d states of Zn and Cd 1.6 to 3.2 eV too high.", "Energies are from the Fermi level, and states are counted down to −17 eV. A shell may have gaps between its marks, so its centre is a mean and needn't be a level. Weight in a distant band can pull a mark far out, and the centre too.", "Densities of states are of both spins, and are converged to about 5%, except beside narrow peaks and in dips. Those at the Fermi level are averaged over about 0.1 eV, so beside a steep edge they take in its tail.", "The rest of the states lies in shells that aren't named, such as most elements' outer s, or in no orbital, as between the atoms. Most metals' empty p shells aren't projected on, so their neighbours' counts and shares take in part of that weight.", "These states are calculated without spin–orbit coupling, which would split Bi 6p and Hf 5d."], "values": {"filled_shells": {"Hf 5d": {"electrons_per_atom": 3.2, "centre_eV": -1.55, "lower_mark_eV": -4.8, "upper_mark_eV": -0.4}, "Zr 4d": {"electrons_per_atom": 3.2, "centre_eV": -1.58, "lower_mark_eV": -4.8, "upper_mark_eV": -0.3}, "Zn 3d": {"electrons_per_atom": 9.9, "centre_eV": -7.25, "lower_mark_eV": -7.3, "upper_mark_eV": -7.2}, "Bi 6s": {"electrons_per_atom": 1.5, "centre_eV": -11.85, "lower_mark_eV": -12.3, "upper_mark_eV": -10.0}, "Bi 6p": {"electrons_per_atom": 3.6, "centre_eV": -3.58, "lower_mark_eV": -5.0, "upper_mark_eV": -1.7}}, "states_at_the_fermi_level_per_eV_per_atom": 0.45, "mean_states_per_eV_per_atom_in_ranges_from_the_fermi_level": {"−1.5 to 0 eV": 0.97, "−0.3 to 0 eV": 0.63, "0 to 0.3 eV": 0.41, "0 to 1.5 eV": 0.67}, "shares_at_the_fermi_level_percent": {"Zr 4d": 54, "Hf 5d": 38, "Bi 6p": 3, "Zn 3d": 1, "the rest": 5}, "states_at_the_fermi_level_per_eV_per_atom_of_its_element": {"Hf 5d": 0.52, "Zr 4d": 0.73, "Zn 3d": 0.027, "Bi 6s": 0.004, "Bi 6p": 0.055}}, "structure": {"cell": {"a": 7.698, "c": 3.905}, "sites": [["Hf", "3f", 0.2352, 0, 0], ["Zr", "3g", 0.6038, 0, 0.5], ["Zn", "1b", 0, 0, 0.5], ["Bi", "2c", "1/3", "2/3", 0]], "relaxed_in": "r²SCAN", "starting_structure": "a calculated one from the Open Quantum Materials Database"}, "ground_state": {"method": "r²SCAN", "program": "our DFT code", "energy_above_hull_meV_per_atom": 0, "magnetic_order": "none"}, "notes_on_the_results": {"notes": ["Within 1.5 eV of the Fermi level the density of states, per eV and atom and averaged over about 0.1 eV, is highest (1.80) at −0.70 eV. It stays above half of that from −1.13 to −0.43 eV. Within 1.5 eV of the Fermi level it is lowest (0.23) at +0.55 eV."]}, "run_times": {"this_property": ["Our DFT code, r²SCAN single point with density of states (9 atoms, 324 k-points, 1,700-point k-mesh for the density of states): 43 s on 16 vCPUs (AMD EPYC)."]}}